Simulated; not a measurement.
{"formula": "NH4H2PO3", "space_group": "P2_1/c", "property": "relaxed structure and formation energy", "method": {"name": "r²SCAN+rVV10", "program": "dft", "known_error": "On molecular and organic crystals with hydrogen in our tests, none with a Hubbard U, it put 14 formation energies 0.1 eV per atom below their measured enthalpies, and made volumes 5% too small, on average. Its competing phases and elements may have used any of our builds. Put on one zero, their energies agreed within 0.13 meV per atom in nine of ten, but about one magnetic run in fifty ended in another state."}, "notes": ["The hull is built from a list of measured and predicted phases of these elements, in the same method. Most of those were relaxed by a learned potential and then loosely by DFT, which in a few left the potential's cell as it was.", "The formation energy leaves out zero-point energy, which matters with so much hydrogen, and in our tests those of compounds rich in N–H bonds lay 0.06 to 0.19 eV per atom below their measured enthalpies.", "The cohesive energy is relative to free atoms, and not to free molecules.", "A label such as H1 counts that element's sites, in the structure's order.", "Our list of phases has no other structure of this formula, so none was compared.", "In a crystal of molecules, the gap in r²SCAN+rVV10 was typically 35 to 45% narrower than by G₀W₀ in our tests."], "values": {"formation_energy_eV_per_atom": -1.1, "energy_above_hull_meV_per_atom": 8, "cohesive_energy_eV_per_atom": 3.91, "band_gap_eV": 7.17, "gap_is_direct": false, "least_direct_gap_eV": 7.24, "density_g_per_cm3": 1.78, "volume_Å3_per_atom": 8.41, "magnetic_order": "none", "dimensions_of_bonding": 0, "is_polar": false, "nearest_neighbours_Å": {"H–O": 1.0, "N–H": 1.03, "H–P": 1.4, "P–O": 1.51}, "neighbours": {"N": "4 H (3 at 1.03 and 1 at 1.04 Å)", "H1, H2 and H3": "1 N at 1.03 Å, facing 1 O at 1.91 to 1.97 Å (N–H···O 147 to 164°)", "H4": "1 N at 1.04 Å, facing 1 O at 1.74 Å (N–H···O 170°)", "H5": "1 O at 1.00 Å, facing 1 O at 1.56 Å (O–H···O 162°)", "H6": "1 P at 1.40 Å", "P": "1 H at 1.40 Å and 3 O (2 at 1.51 and 1 at 1.58 Å)", "O1": "1 H at 1.00 Å and 1 P at 1.58 Å", "O2 and O3": "1 P at 1.51 Å"}, "lowest_mixture_of_other_formulas": [{"formula": "NH4H2PO4", "space_group": "Fdd2", "share_of_atoms": 0.545, "formation_energy_eV_per_atom": -1.296, "structure_is_from": "the Materials Project"}, {"formula": "(NH4)2HPO4", "space_group": "P2_1/c", "share_of_atoms": 0.364, "formation_energy_eV_per_atom": -1.097, "structure_is_from": "the Materials Project"}, {"formula": "PH3", "space_group": "Pnma", "share_of_atoms": 0.091, "formation_energy_eV_per_atom": -0.027, "structure_is_from": "our own calculations"}], "energy_above_that_mixture_meV_per_atom": 8}, "measured": ["Measured: density 1.672 g/cm³ (monoclinic)."], "structure": {"cell": {"a": 6.23, "b": 7.864, "c": 8.831, "beta": 121.23}, "sites": [["N", "4e", 0.1032, 0.1299, 0.3815], ["H", "4e", 0.0787, 0.587, 0.1912], ["H", "4e", 0.1292, 0.2428, 0.3341], ["H", "4e", 0.1543, 0.1417, 0.512], ["H", "4e", 0.2174, 0.0404, 0.371], ["H", "4e", 0.3233, 0.7293, 0.9472], ["H", "4e", 0.3275, 0.0643, 0.0958], ["P", "4e", 0.4235, 0.5947, 0.6742], ["O", "4e", 0.2598, 0.7276, 0.5238], ["O", "4e", 0.3026, 0.1032, 0.7678], ["O", "4e", 0.3626, 0.6179, 0.8174]], "relaxed_in": "r²SCAN+rVV10", "before_relaxation": {"source": "a calculated one from the Materials Project", "space_group": "P2_1/c", "cell": {"a": 6.312, "b": 8.29, "c": 8.953, "beta": 119}, "sites": [["N", "4e", 0.1039, 0.128, 0.3716], ["H", "4e", 0.0759, 0.5964, 0.1952], ["H", "4e", 0.1408, 0.2304, 0.3193], ["H", "4e", 0.1509, 0.1475, 0.4986], ["H", "4e", 0.2097, 0.0341, 0.3647], ["H", "4e", 0.3315, 0.7223, 0.9618], ["H", "4e", 0.3702, 0.0449, 0.1144], ["P", "4e", 0.4417, 0.6094, 0.6895], ["O", "4e", 0.2744, 0.7316, 0.5416], ["O", "4e", 0.2889, 0.13, 0.7489], ["O", "4e", 0.3633, 0.6212, 0.8256]]}}, "notes_on_the_results": {"notes": ["DFT reaches this structure both by itself and after a learned potential has taken the relaxation's first steps. No distortion of lower symmetry was looked for, except any that an order of spins or orbitals brings, so the crystal may be unstable against one.", "The strongest bonds, judged by their lengths, form separate H₂PO₃ and NH₄ groups, and the shortest contact between those is H–O at 1.56 Å. That joins two of one kind of part, and not parts of different kinds. Between atoms other than H it is O–O at 2.53 Å.", "The formation energy is relative to N₂ molecules, H₂ molecules, black P (measured enthalpies usually start from red P or else from white P, which lies higher) and O₂ molecules.", "The relaxed crystal is itself among the listed phases, one from the Materials Project, and the Materials Project or the COD lists a sample in its space group.", "No moments survive from a start with parallel spins.", "The band gap is indirect, from the zone-boundary point k = (0.5, 0, 0) to a point near k = (0.03, 0.06, 0.21). The least direct gap lies at a point near k = (0.03, 0.06, 0.21). Here k is in the reciprocal axes of the conventional cell."]}, "run_times": {"relaxation_and_ground_state": ["The learned potential PET-MAD, first guess at the structure, which DFT may not use (44 atoms): 14 s on 4 vCPUs (Intel Xeon).", "r²SCAN+rVV10 single point, 2 runs (44 atoms, 24 k-points, spin-polarised): 14 to 25 s each on 4 vCPUs.", "r²SCAN+rVV10 relaxation, 3 runs (44 atoms): from 24 s (20 k-points, 7 steps) to 44 s (24 k-points, 12 steps) on 4 vCPUs, summing to 1.7 min.", "r²SCAN+rVV10 relaxation (44 atoms, 120 k-points, 2 steps): 3 s on one H100 GPU.", "r²SCAN+rVV10 single point with band energies, 2 runs (44 atoms, 24 k-points): 23 s (bands at 17 k-points) and 70 s (bands at 88 k-points) on 4 vCPUs (Intel Xeon).", "Together these used 16 vCPU-minutes and 3 s of an H100."]}}